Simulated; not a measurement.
{"series": "Core levels after adsorption of SiH(NMe2)3 on α-cristobalite SiO₂(101)", "what_changes": "how the surface is ended", "about": "These values are gathered from the members' own records, and the series may have further members that aren't given here. A pair of members is compared in the methods that have both. The methods disagree on it if two put it in opposite orders, each by more than any stated margin, and it's otherwise too close to tell if one is within that margin. Signs are counted likewise. A percentage is null where the mean size is within the margin. Agreement between methods doesn't show that they're right.", "quantities": [{"quantity": "Si 2p3/2 binding energy from the clean face's vacuum level, in eV", "methods_and_checks": ["Plane-wave PAW DFT in VASP 6.6.1, as the difference of total energies with and without a core hole, corrected on a surface for the hole's periodic images. Each functional takes the same structure, which r²SCAN+rVV10 in our DFT code relaxed, mostly from a learned potential's proposal. Each element's binding energies are tied to one measured line, so the functionals' agreement on their size shows little, and it's their changes between members that test them. The runs have a frozen core, and on our test molecules r²SCAN's 2p shifts of Al, Si, P and S were on average 6 to 7% larger than all-electron PySCF's, by up to 0.6 eV, and some metals' were off by as large a share or more. A small shift whose initial- and final-state parts nearly cancel can be off by a larger one. A member with unlike atoms of an element gives the sort that its note names. Unless the quantity names an element, that atom can be of another element from one member to the next, as the one that binds comes first. Outside metals each face has its own zero, its vacuum level, so a change of binding energy between faces includes that of their potentials, and spectra wouldn't show it as it stands. Members can differ in their site and coverage, and their own records have the known errors."], "members": [{"member": "α-cristobalite SiO₂(101) with 4.9 single silanols per nm²", "note": "2p3/2 of Si in SiH(NMe2)3 (which has no bond to the surface), bonded to H and 3 N; its sort is unchecked against measurements", "r²SCAN": 106.23, "HSE06": 106.27, "PBEsol": 106.13}, {"member": "α-cristobalite SiO₂(101) with 2.4 OSiMe₃ and 2.4 OH per nm²", "note": "2p3/2 of Si in SiH(NMe2)3 (which has no bond to the surface), bonded to H and 3 N; its sort is unchecked against measurements", "r²SCAN": 105.85, "HSE06": 105.89, "PBEsol": 105.74}], "agreement": {"margin": 0.1, "all methods": {"on_each_member's_sign": {"agree": 2, "disagree": 0}, "on_each_pair's_order": {"agree": 1, "disagree": 0}}, "HSE06 against r²SCAN": {"on_each_member's_sign": {"agree": 2, "disagree": 0}, "on_each_pair's_order": {"agree": 1, "disagree": 0}, "mean_difference": 0.04, "mean_absolute_difference_as_percent_of_the_mean_size": 0.0, "mean_absolute_difference_in_changes_between_members_as_percent_of_their_mean_size": 0.0}, "PBEsol against r²SCAN": {"on_each_member's_sign": {"agree": 2, "disagree": 0}, "on_each_pair's_order": {"agree": 1, "disagree": 0}, "mean_difference": -0.105, "mean_absolute_difference_as_percent_of_the_mean_size": 0.1, "mean_absolute_difference_in_changes_between_members_as_percent_of_their_mean_size": 2.6}}}, {"quantity": "shift from free SiH(NMe2)3's Si bonded to H and 3 N, in eV", "methods_and_checks": ["Plane-wave PAW DFT in VASP 6.6.1, as the difference of total energies with and without a core hole, corrected on a surface for the hole's periodic images. Each functional takes the same structure, which r²SCAN+rVV10 in our DFT code relaxed, mostly from a learned potential's proposal. Each element's binding energies are tied to one measured line, so the functionals' agreement on their size shows little, and it's their changes between members that test them. The runs have a frozen core, and on our test molecules r²SCAN's 2p shifts of Al, Si, P and S were on average 6 to 7% larger than all-electron PySCF's, by up to 0.6 eV, and some metals' were off by as large a share or more. A small shift whose initial- and final-state parts nearly cancel can be off by a larger one. A member with unlike atoms of an element gives the sort that its note names. Unless the quantity names an element, that atom can be of another element from one member to the next, as the one that binds comes first. Outside metals each face has its own zero, its vacuum level, so a change of binding energy between faces includes that of their potentials, and spectra wouldn't show it as it stands. Members can differ in their site and coverage, and their own records have the known errors."], "members": [{"member": "α-cristobalite SiO₂(101) with 4.9 single silanols per nm²", "note": "2p3/2 of Si in SiH(NMe2)3 (which has no bond to the surface), bonded to H and 3 N; counted from free SiH(NMe2)3's Si bonded to H and 3 N; its sort is unchecked against measurements", "r²SCAN": 0.07, "HSE06": 0.06, "PBEsol": 0.04}, {"member": "α-cristobalite SiO₂(101) with 2.4 OSiMe₃ and 2.4 OH per nm²", "note": "2p3/2 of Si in SiH(NMe2)3 (which has no bond to the surface), bonded to H and 3 N; counted from free SiH(NMe2)3's Si bonded to H and 3 N; its sort is unchecked against measurements", "r²SCAN": -0.31, "HSE06": -0.31, "PBEsol": -0.35}], "agreement": {"margin": 0.1, "all methods": {"on_each_member's_sign": {"agree": 1, "disagree": 0, "too_close_to_tell": 1}, "on_each_pair's_order": {"agree": 1, "disagree": 0}}, "HSE06 against r²SCAN": {"on_each_member's_sign": {"agree": 1, "disagree": 0, "too_close_to_tell": 1}, "on_each_pair's_order": {"agree": 1, "disagree": 0}, "mean_difference": -0.005, "mean_absolute_difference_as_percent_of_the_mean_size": 2.6, "mean_absolute_difference_in_changes_between_members_as_percent_of_their_mean_size": 2.6}, "PBEsol against r²SCAN": {"on_each_member's_sign": {"agree": 1, "disagree": 0, "too_close_to_tell": 1}, "on_each_pair's_order": {"agree": 1, "disagree": 0}, "mean_difference": -0.035, "mean_absolute_difference_as_percent_of_the_mean_size": 18.4, "mean_absolute_difference_in_changes_between_members_as_percent_of_their_mean_size": 2.6}}}, {"quantity": "N 1s binding energy from the clean face's vacuum level, in eV", "methods_and_checks": ["Plane-wave PAW DFT in VASP 6.6.1, as the difference of total energies with and without a core hole, corrected on a surface for the hole's periodic images. Each functional takes the same structure, which r²SCAN+rVV10 in our DFT code relaxed, mostly from a learned potential's proposal. Each element's binding energies are tied to one measured line, so the functionals' agreement on their size shows little, and it's their changes between members that test them. The runs have a frozen core, and on our test molecules r²SCAN's 2p shifts of Al, Si, P and S were on average 6 to 7% larger than all-electron PySCF's, by up to 0.6 eV, and some metals' were off by as large a share or more. A small shift whose initial- and final-state parts nearly cancel can be off by a larger one. A member with unlike atoms of an element gives the sort that its note names. Unless the quantity names an element, that atom can be of another element from one member to the next, as the one that binds comes first. Outside metals each face has its own zero, its vacuum level, so a change of binding energy between faces includes that of their potentials, and spectra wouldn't show it as it stands. Members can differ in their site and coverage, and their own records have the known errors."], "members": [{"member": "α-cristobalite SiO₂(101) with 4.9 single silanols per nm²", "note": "1s of N in SiH(NMe2)3 (which has no bond to the surface), bonded to 2 C and Si; the mean of 2 at 403.76 and 1 at 404.11 in r²SCAN; its sort is unchecked against measurements", "r²SCAN": 403.88, "HSE06": 403.89, "PBEsol": 404.01}, {"member": "α-cristobalite SiO₂(101) with 2.4 OSiMe₃ and 2.4 OH per nm²", "note": "1s of N in SiH(NMe2)3 (which has no bond to the surface), bonded to 2 C and Si; its sort is unchecked against measurements", "r²SCAN": 403.47, "HSE06": 403.48, "PBEsol": 403.58}], "agreement": {"margin": 0.1, "all methods": {"on_each_member's_sign": {"agree": 2, "disagree": 0}, "on_each_pair's_order": {"agree": 1, "disagree": 0}}, "HSE06 against r²SCAN": {"on_each_member's_sign": {"agree": 2, "disagree": 0}, "on_each_pair's_order": {"agree": 1, "disagree": 0}, "mean_difference": 0.01, "mean_absolute_difference_as_percent_of_the_mean_size": 0.0, "mean_absolute_difference_in_changes_between_members_as_percent_of_their_mean_size": 0.0}, "PBEsol against r²SCAN": {"on_each_member's_sign": {"agree": 2, "disagree": 0}, "on_each_pair's_order": {"agree": 1, "disagree": 0}, "mean_difference": 0.12, "mean_absolute_difference_as_percent_of_the_mean_size": 0.0, "mean_absolute_difference_in_changes_between_members_as_percent_of_their_mean_size": 4.9}}}, {"quantity": "shift from free SiH(NMe2)3's N bonded to 2 C and Si, in eV", "methods_and_checks": ["Plane-wave PAW DFT in VASP 6.6.1, as the difference of total energies with and without a core hole, corrected on a surface for the hole's periodic images. Each functional takes the same structure, which r²SCAN+rVV10 in our DFT code relaxed, mostly from a learned potential's proposal. Each element's binding energies are tied to one measured line, so the functionals' agreement on their size shows little, and it's their changes between members that test them. The runs have a frozen core, and on our test molecules r²SCAN's 2p shifts of Al, Si, P and S were on average 6 to 7% larger than all-electron PySCF's, by up to 0.6 eV, and some metals' were off by as large a share or more. A small shift whose initial- and final-state parts nearly cancel can be off by a larger one. A member with unlike atoms of an element gives the sort that its note names. Unless the quantity names an element, that atom can be of another element from one member to the next, as the one that binds comes first. Outside metals each face has its own zero, its vacuum level, so a change of binding energy between faces includes that of their potentials, and spectra wouldn't show it as it stands. Members can differ in their site and coverage, and their own records have the known errors."], "members": [{"member": "α-cristobalite SiO₂(101) with 4.9 single silanols per nm²", "note": "1s of N in SiH(NMe2)3 (which has no bond to the surface), bonded to 2 C and Si; the mean of 2 at 0.01 and 1 at 0.36 in r²SCAN; counted from free SiH(NMe2)3's N bonded to 2 C and Si; its sort is unchecked against measurements", "r²SCAN": 0.13, "HSE06": 0.1, "PBEsol": 0.1}, {"member": "α-cristobalite SiO₂(101) with 2.4 OSiMe₃ and 2.4 OH per nm²", "note": "1s of N in SiH(NMe2)3 (which has no bond to the surface), bonded to 2 C and Si; counted from free SiH(NMe2)3's N bonded to 2 C and Si; its sort is unchecked against measurements", "r²SCAN": -0.28, "HSE06": -0.31, "PBEsol": -0.33}], "agreement": {"margin": 0.1, "all methods": {"on_each_member's_sign": {"agree": 1, "disagree": 0, "too_close_to_tell": 1}, "on_each_pair's_order": {"agree": 1, "disagree": 0}}, "HSE06 against r²SCAN": {"on_each_member's_sign": {"agree": 1, "disagree": 0, "too_close_to_tell": 1}, "on_each_pair's_order": {"agree": 1, "disagree": 0}, "mean_difference": -0.03, "mean_absolute_difference_as_percent_of_the_mean_size": 14.6, "mean_absolute_difference_in_changes_between_members_as_percent_of_their_mean_size": 0.0}, "PBEsol against r²SCAN": {"on_each_member's_sign": {"agree": 1, "disagree": 0, "too_close_to_tell": 1}, "on_each_pair's_order": {"agree": 1, "disagree": 0}, "mean_difference": -0.04, "mean_absolute_difference_as_percent_of_the_mean_size": 19.5, "mean_absolute_difference_in_changes_between_members_as_percent_of_their_mean_size": 4.9}}}, {"quantity": "C 1s binding energy from the clean face's vacuum level, in eV", "methods_and_checks": ["Plane-wave PAW DFT in VASP 6.6.1, as the difference of total energies with and without a core hole, corrected on a surface for the hole's periodic images. Each functional takes the same structure, which r²SCAN+rVV10 in our DFT code relaxed, mostly from a learned potential's proposal. Each element's binding energies are tied to one measured line, so the functionals' agreement on their size shows little, and it's their changes between members that test them. The runs have a frozen core, and on our test molecules r²SCAN's 2p shifts of Al, Si, P and S were on average 6 to 7% larger than all-electron PySCF's, by up to 0.6 eV, and some metals' were off by as large a share or more. A small shift whose initial- and final-state parts nearly cancel can be off by a larger one. A member with unlike atoms of an element gives the sort that its note names. Unless the quantity names an element, that atom can be of another element from one member to the next, as the one that binds comes first. Outside metals each face has its own zero, its vacuum level, so a change of binding energy between faces includes that of their potentials, and spectra wouldn't show it as it stands. Members can differ in their site and coverage, and their own records have the known errors."], "members": [{"member": "α-cristobalite SiO₂(101) with 4.9 single silanols per nm²", "note": "1s of C in SiH(NMe2)3 (which has no bond to the surface), bonded to 3 H and N; its sort is unchecked against measurements", "r²SCAN": 290.85, "HSE06": 290.85, "PBEsol": 290.78}, {"member": "α-cristobalite SiO₂(101) with 2.4 OSiMe₃ and 2.4 OH per nm²", "note": "1s of C in SiH(NMe2)3 (which has no bond to the surface), bonded to 3 H and N; its sort is unchecked against measurements", "r²SCAN": 290.33, "HSE06": 290.34, "PBEsol": 290.24}], "agreement": {"margin": 0.1, "all methods": {"on_each_member's_sign": {"agree": 2, "disagree": 0}, "on_each_pair's_order": {"agree": 1, "disagree": 0}}, "HSE06 against r²SCAN": {"on_each_member's_sign": {"agree": 2, "disagree": 0}, "on_each_pair's_order": {"agree": 1, "disagree": 0}, "mean_difference": 0.005, "mean_absolute_difference_as_percent_of_the_mean_size": 0.0, "mean_absolute_difference_in_changes_between_members_as_percent_of_their_mean_size": 1.9}, "PBEsol against r²SCAN": {"on_each_member's_sign": {"agree": 2, "disagree": 0}, "on_each_pair's_order": {"agree": 1, "disagree": 0}, "mean_difference": -0.08, "mean_absolute_difference_as_percent_of_the_mean_size": 0.0, "mean_absolute_difference_in_changes_between_members_as_percent_of_their_mean_size": 3.8}}}, {"quantity": "shift from free SiH(NMe2)3's C bonded to 3 H and N, in eV", "methods_and_checks": ["Plane-wave PAW DFT in VASP 6.6.1, as the difference of total energies with and without a core hole, corrected on a surface for the hole's periodic images. Each functional takes the same structure, which r²SCAN+rVV10 in our DFT code relaxed, mostly from a learned potential's proposal. Each element's binding energies are tied to one measured line, so the functionals' agreement on their size shows little, and it's their changes between members that test them. The runs have a frozen core, and on our test molecules r²SCAN's 2p shifts of Al, Si, P and S were on average 6 to 7% larger than all-electron PySCF's, by up to 0.6 eV, and some metals' were off by as large a share or more. A small shift whose initial- and final-state parts nearly cancel can be off by a larger one. A member with unlike atoms of an element gives the sort that its note names. Unless the quantity names an element, that atom can be of another element from one member to the next, as the one that binds comes first. Outside metals each face has its own zero, its vacuum level, so a change of binding energy between faces includes that of their potentials, and spectra wouldn't show it as it stands. Members can differ in their site and coverage, and their own records have the known errors."], "members": [{"member": "α-cristobalite SiO₂(101) with 4.9 single silanols per nm²", "note": "1s of C in SiH(NMe2)3 (which has no bond to the surface), bonded to 3 H and N; counted from free SiH(NMe2)3's C bonded to 3 H and N; its sort is unchecked against measurements", "r²SCAN": -0.28, "HSE06": -0.29, "PBEsol": -0.33}, {"member": "α-cristobalite SiO₂(101) with 2.4 OSiMe₃ and 2.4 OH per nm²", "note": "1s of C in SiH(NMe2)3 (which has no bond to the surface), bonded to 3 H and N; counted from free SiH(NMe2)3's C bonded to 3 H and N (the one at 291.19 eV in r²SCAN, 1.45 Å from its heavy neighbour); its sort is unchecked against measurements. Of its like atoms that share a line, only the one with the hole gives the shift. They differ in the gas, so a step to another member can include a change of atom.", "r²SCAN": -0.86, "HSE06": -0.86, "PBEsol": -0.93}], "agreement": {"margin": 0.1, "all methods": {"on_each_member's_sign": {"agree": 2, "disagree": 0}, "on_each_pair's_order": {"agree": 1, "disagree": 0}}, "HSE06 against r²SCAN": {"on_each_member's_sign": {"agree": 2, "disagree": 0}, "on_each_pair's_order": {"agree": 1, "disagree": 0}, "mean_difference": -0.005, "mean_absolute_difference_as_percent_of_the_mean_size": 0.9, "mean_absolute_difference_in_changes_between_members_as_percent_of_their_mean_size": 1.7}, "PBEsol against r²SCAN": {"on_each_member's_sign": {"agree": 2, "disagree": 0}, "on_each_pair's_order": {"agree": 1, "disagree": 0}, "mean_difference": -0.06, "mean_absolute_difference_as_percent_of_the_mean_size": 10.5, "mean_absolute_difference_in_changes_between_members_as_percent_of_their_mean_size": 3.4}}}]}